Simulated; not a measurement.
{"formula": "Ba3Pd4Zn2", "space_group": "C2/m", "property": "electric field gradients and quadrupole couplings", "method": {"name": "r²SCAN", "program": "our DFT code", "known_error": "In our tests on 74 crystals, 83 quadrupole couplings of various elements lay typically 10% from the measured ones, and within 25% four times in five, though small ones can be far off."}, "notes": ["The gradients are for atoms at rest. Vzz is the tensor's principal value of largest size. A coupling is the size of eQVzz/h, for the isotope's tabulated quadrupole moment Q (Stone, IAEA, INDC(NDS)-0833, 2021). A site's number counts its element's sites in the structure's order."], "caution": "Some of these results are doubtful; see the notes after them.", "structure": {"cell": {"a": 11.982, "b": 4.479, "c": 9.319, "beta": 111.25}, "sites": [["Ba", "2a", 0, 0, 0], ["Ba", "4i", 0.3773, 0, 0.3114], ["Pd", "4i", 0.1625, 0, 0.43], ["Pd", "4i", 0.2775, 0, 0.9325], ["Zn", "4i", 0.3367, 0, 0.6968]], "relaxed_in": "r²SCAN", "starting_structure": "a calculated one from the Alexandria database"}, "values": {"sites": {"Ba1": {"Vzz_1e21_V_per_m2": -9.41, "asymmetry": 0.37, "isotope": "137Ba", "quadrupole_coupling_size_MHz": 53.7, "highest_NQR_line_MHz": 27.4}, "Ba2": {"Vzz_1e21_V_per_m2": 4.54, "asymmetry": 0.74, "isotope": "137Ba", "quadrupole_coupling_size_MHz": 25.9, "highest_NQR_line_MHz": 14.1}, "Pd1": {"Vzz_1e21_V_per_m2": 8.24, "asymmetry": 0.16, "isotope": "105Pd", "quadrupole_coupling_size_MHz": 131, "highest_NQR_line_MHz": 39.2}, "Pd2": {"Vzz_1e21_V_per_m2": 9.02, "asymmetry": 0.16, "isotope": "105Pd", "quadrupole_coupling_size_MHz": 144, "highest_NQR_line_MHz": 42.9}, "Zn": {"Vzz_1e21_V_per_m2": 5.9, "asymmetry": 0.34, "Vzz_axis": "at 89° to its shortest bond (to Pd)", "isotope": "67Zn", "quadrupole_coupling_size_MHz": 17.4, "highest_NQR_line_MHz": 5.11}}}, "ground_state": {"method": "r²SCAN", "program": "our DFT code", "energy_above_hull_meV_per_atom": 43, "magnetic_order": "none"}, "notes_on_the_results": {"notes": ["The gradient at Pd1 and Pd2 is what is left of large parts that cancel. In our repeats of gradients over 0.3 × 10²¹ V/m² that passed our other checks, our DFT code's and VASP's sizes differed by over a quarter at 3 of 36 sites of Pd and 12 of 55 of Pt.", "At Ba1, Ba2, Pd1 and Pd2, a coarser mesh of k-points may change the gradient by up to a quarter, or by 0.04 × 10²¹ V/m² where it is small.", "The remaining notes are on the crystal's structure and ground state.", "Another structure of this formula, one built by analogy with a form of Ba₃Pd₄In₂, in space group C2/m too but with its atoms arranged differently, lies 15 meV per atom below the crystal."]}, "run_times": {"this_property": ["Our DFT code, r²SCAN single point with electric field gradients, 2 runs (9 atoms): 12 s (810 k-points) and 28 s (1,728 k-points) on 16 vCPUs (AMD EPYC)."]}}